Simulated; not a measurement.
{"series": "Competing phases: rutile TiO₂ with n times 1 Mg for Ti and 2 Ta for Ti, in the lowest arrangement found, stress-free", "what_changes": "the share", "about": "These values are gathered from the members' own records, and the series may have further members that aren't given here. A pair of members is compared in the methods that have both. The methods disagree on it if two put it in opposite orders, each by more than any stated margin, and it's otherwise too close to tell if one is within that margin. Signs are counted likewise. A percentage is null where the mean size is within the margin. Agreement between methods doesn't show that they're right.", "quantities": [{"quantity": "the anatase phase's energy over the rutile one's, in meV per formula unit", "methods_and_checks": [{"for": ["n = 0"], "about": "DFT in VASP at 0 K, in small ordered cells, from structures that the learned potential PET-MAD proposed. Each functional has its own relaxations, but for HSE06, which is on the r²SCAN+rVV10 structures. Of the checks against measurements that bear on such cells, r²SCAN+rVV10 passed none and missed 1, as the members' records say. Every method here puts undoped anatase, brookite and α-PbO₂-type TiO₂ below rutile, though all three are measured to lie above it."}, {"for": ["n = 1 in 16 formula units, Ti₁₃MgTa₂O₃₂", "n = 1 in 8 formula units, Ti₅MgTa₂O₁₆", "n = 2 in 12 formula units, Ti₆Mg₂Ta₄O₂₄", "n = 4 in 12 formula units, Mg₄Ta₈O₂₄"], "about": "DFT in VASP at 0 K, in small ordered cells, from structures that the learned potential PET-MAD proposed. Each functional has its own relaxations, but for HSE06, which is on the r²SCAN+rVV10 structures. Of the checks against measurements that bear on such cells, r²SCAN+rVV10 passed none and missed 1, as the members' records say. A doped cell is one arrangement in one shape of cell, either of which can decide the sign of a change. Every method here puts undoped anatase, brookite and α-PbO₂-type TiO₂ below rutile, though all three are measured to lie above it."}], "members": [{"member": "n = 0", "r²SCAN+rVV10": -4.3, "PBEsol": -62.8, "LDA": -34.6, "HSE06": -91.3}, {"member": "n = 1 in 16 formula units, Ti₁₃MgTa₂O₃₂", "r²SCAN+rVV10": 10.8, "PBEsol": -47.7, "LDA": -19.4, "HSE06": -79.8}, {"member": "n = 1 in 8 formula units, Ti₅MgTa₂O₁₆", "note": "As the cell repeats, its added Ta and Mg atoms form an endless network of sites under 4.7 Å apart.", "r²SCAN+rVV10": 17.4, "PBEsol": -42.0, "LDA": -12.4, "HSE06": -70.8}, {"member": "n = 2 in 12 formula units, Ti₆Mg₂Ta₄O₂₄", "note": "As the cell repeats, its added Mg and Ta atoms form an endless network of sites under 4.7 Å apart.", "r²SCAN+rVV10": 19.4, "PBEsol": -38.6, "LDA": -8.7, "HSE06": -69.6}, {"member": "n = 4 in 12 formula units, Mg₄Ta₈O₂₄", "note": "As the cell repeats, its added Ta and Mg atoms form an endless network of sites under 4.7 Å apart.", "r²SCAN+rVV10": 117.2, "PBEsol": 56.5, "LDA": 94.2, "HSE06": 23.1}], "agreement": {"margin": 1.5, "all methods": {"on_each_member's_sign": {"agree": 2, "disagree": 3}, "on_each_pair's_order": {"agree": 9, "disagree": 0, "too_close_to_tell": 1}}, "PBEsol against r²SCAN+rVV10": {"on_each_member's_sign": {"agree": 2, "disagree": 3}, "on_each_pair's_order": {"agree": 10, "disagree": 0}, "mean_difference": -59.0, "mean_absolute_difference_as_percent_of_the_mean_size": 174.5, "mean_absolute_difference_in_changes_between_members_as_percent_of_their_mean_size": 2.5}, "LDA against r²SCAN+rVV10": {"on_each_member's_sign": {"agree": 2, "disagree": 3}, "on_each_pair's_order": {"agree": 10, "disagree": 0}, "mean_difference": -28.3, "mean_absolute_difference_as_percent_of_the_mean_size": 83.6, "mean_absolute_difference_in_changes_between_members_as_percent_of_their_mean_size": 6.6}, "HSE06 against r²SCAN+rVV10": {"on_each_member's_sign": {"agree": 2, "disagree": 3}, "on_each_pair's_order": {"agree": 9, "disagree": 0, "too_close_to_tell": 1}, "mean_difference": -89.8, "mean_absolute_difference_as_percent_of_the_mean_size": 265.5, "mean_absolute_difference_in_changes_between_members_as_percent_of_their_mean_size": 6.6}}}, {"quantity": "the α-PbO₂-type phase's energy over the rutile one's, in meV per formula unit", "methods_and_checks": [{"for": ["n = 0"], "about": "DFT in VASP at 0 K, in small ordered cells, from structures that the learned potential PET-MAD proposed. Each functional has its own relaxations, but for HSE06, which is on the r²SCAN+rVV10 structures. Of the checks against measurements that bear on such cells, r²SCAN+rVV10 passed none and missed 1, as the members' records say. Every method here puts undoped anatase, brookite and α-PbO₂-type TiO₂ below rutile, though all three are measured to lie above it."}, {"for": ["n = 1 in 16 formula units, Ti₁₃MgTa₂O₃₂", "n = 1 in 8 formula units, Ti₅MgTa₂O₁₆", "n = 2 in 12 formula units, Ti₆Mg₂Ta₄O₂₄", "n = 4 in 12 formula units, Mg₄Ta₈O₂₄"], "about": "DFT in VASP at 0 K, in small ordered cells, from structures that the learned potential PET-MAD proposed. Each functional has its own relaxations, but for HSE06, which is on the r²SCAN+rVV10 structures. Of the checks against measurements that bear on such cells, r²SCAN+rVV10 passed none and missed 1, as the members' records say. A doped cell is one arrangement in one shape of cell, either of which can decide the sign of a change. Every method here puts undoped anatase, brookite and α-PbO₂-type TiO₂ below rutile, though all three are measured to lie above it."}], "members": [{"member": "n = 0", "r²SCAN+rVV10": -26.6, "PBEsol": -22.4, "LDA": -28.5, "HSE06": -6.2}, {"member": "n = 1 in 16 formula units, Ti₁₃MgTa₂O₃₂", "r²SCAN+rVV10": -23.9, "PBEsol": -19.5, "LDA": -26.5, "HSE06": -7.6}, {"member": "n = 1 in 8 formula units, Ti₅MgTa₂O₁₆", "note": "As the cell repeats, its added Ta and Mg atoms form an endless network of sites under 4.7 Å apart.", "r²SCAN+rVV10": -22.0, "PBEsol": -18.2, "LDA": -25.5, "HSE06": -5.1}, {"member": "n = 2 in 12 formula units, Ti₆Mg₂Ta₄O₂₄", "note": "As the cell repeats, its added Mg and Ta atoms form an endless network of sites under 4.7 Å apart.", "r²SCAN+rVV10": -19.2, "PBEsol": -15.9, "LDA": -22.4, "HSE06": -3.1}, {"member": "n = 4 in 12 formula units, Mg₄Ta₈O₂₄", "note": "As the cell repeats, its added Ta and Mg atoms form an endless network of sites under 4.7 Å apart.", "r²SCAN+rVV10": 30.4, "PBEsol": 31.4, "LDA": 29.9, "HSE06": 38.0}], "agreement": {"margin": 1.5, "all methods": {"on_each_member's_sign": {"agree": 5, "disagree": 0}, "on_each_pair's_order": {"agree": 7, "disagree": 0, "too_close_to_tell": 3}}, "PBEsol against r²SCAN+rVV10": {"on_each_member's_sign": {"agree": 5, "disagree": 0}, "on_each_pair's_order": {"agree": 9, "disagree": 0, "too_close_to_tell": 1}, "mean_difference": 3.34, "mean_absolute_difference_as_percent_of_the_mean_size": 13.7, "mean_absolute_difference_in_changes_between_members_as_percent_of_their_mean_size": 6.5}, "LDA against r²SCAN+rVV10": {"on_each_member's_sign": {"agree": 5, "disagree": 0}, "on_each_pair's_order": {"agree": 9, "disagree": 0, "too_close_to_tell": 1}, "mean_difference": -2.34, "mean_absolute_difference_as_percent_of_the_mean_size": 9.6, "mean_absolute_difference_in_changes_between_members_as_percent_of_their_mean_size": 6.1}, "HSE06 against r²SCAN+rVV10": {"on_each_member's_sign": {"agree": 5, "disagree": 0}, "on_each_pair's_order": {"agree": 8, "disagree": 0, "too_close_to_tell": 2}, "mean_difference": 15.5, "mean_absolute_difference_as_percent_of_the_mean_size": 63.3, "mean_absolute_difference_in_changes_between_members_as_percent_of_their_mean_size": 22.2}}}]}